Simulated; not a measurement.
{"formula": "AgInTeS", "space_group": "Cc", "property": "lattice thermal conductivity", "of": {"temperature_K": 300}, "method": {"name": "the phonons' Boltzmann equation with three-phonon, four-phonon and isotope scattering, and wave-like tunnelling between branches, on forces from r²SCAN+rVV10", "program": "The DFT code, phono3py 4.13 and FourPhonon 1.3, with our own scripts for the force constants", "known_error": "In our test of r²SCAN near 300 K on 7 crystals with such strongly damped phonons, it was typically a factor of 1.4 from the measured value, and mostly too low."}, "notes": ["Te and S are ordered here on sites with like surroundings, over which a real sample may mix them at random. The conductivity is the ordered model's. Scattering by disorder is left out, so the disordered alloy's may be several times lower, above all where it mixes unlike masses.", "The conductivity is a mean over directions, for the perfect lattice as it is at 0 K, whether or not that survives to this temperature.", "The force constants were fitted to the forces in 178 randomly displaced supercells, with Born charges found by perturbation theory with r²SCAN.", "The strongest bonds set the cubic forces' share, which says little of a loosely held atom.", "The carriers' medians are weighted by the heat that each mode carries, and that of the free path needn't be the product of the other two. These medians follow whichever modes still carry the heat, so more scattering can raise them.", "Branches are counted from the lowest at each wavevector.", "The phonons' mesh has 1,458 wavevectors, and a listed mode's share of the heat is that of all its equivalent wavevectors together. The modes nearest Γ also stand for the longer waves that the mesh misses, so their shares, and those of the lowest frequencies, depend on the mesh. The four-phonon rates are sampled at random, so the lifetime and share of a mode that is scattered mostly that way can be far off.", "Tunnelling between branches is in the conductivity, and is left out of the shares of the heat and of the medians.", "The grains' walls are taken to scatter every phonon. The values by axis within one grain have the bulk crystal's tunnelling.", "Wavevectors q are in the reciprocal axes of the conventional cell.", "The values leave out spin–orbit coupling.", "The remaining notes are on the crystal's structure and ground state.", "r²SCAN+rVV10 puts Cu's and Ag's filled d levels too high, so such a compound's gap is typically 0.6 to 1.1 eV too narrow, and can close."], "caution": "Some of these results are doubtful; see the notes after them.", "structure": {"cell": {"a": 8.691, "b": 8.729, "c": 7.32, "beta": 124.99}, "sites": [["Ag", "4a", 0, 0.1568, 0], ["In", "4a", 0.0345, 0.3861, 0.5001], ["Te", "4a", 0.1433, 0.1172, 0.7469], ["S", "4a", 0.1464, 0.3856, 0.2531]], "relaxed_in": "r²SCAN+rVV10", "starting_structure": "a calculated one from the Open Quantum Materials Database"}, "values": {"conductivity_W_per_m_K": 0.89, "conductivity_by_axis_W_per_m_K": {"a": 0.86, "b": 0.76, "c": 1.1}, "principal_conductivities_W_per_m_K": [0.76, 0.83, 1.1], "isotopically_pure_conductivity_W_per_m_K": 0.9, "conductivity_in_100_nm_grains_W_per_m_K": 0.63, "conductivity_by_axis_within_one_100_nm_grain_W_per_m_K": {"a": 0.59, "b": 0.56, "c": 0.74}, "frequency_below_which_heat_is_carried_in_100_nm_grains_cm-1": {"50%": 26, "90%": 80}, "percent_of_heat_by_the_lowest_three_branches_in_100_nm_grains": 58, "lattice_thermal_diffusivity_mm2_per_s": 0.64, "isochoric_heat_capacity_MJ_per_m3_K": 1.39, "heat_carriers": {"median_free_path_nm": 35, "median_speed_km_per_s": 1.5, "median_lifetime_ps": 19, "percent_of_heat_capacity_that_carries_half_the_heat": 0.43}, "frequency_below_which_heat_is_carried_cm-1": {"50%": 20, "90%": 69}, "percent_of_heat_by_frequency_cm-1": {"0 to 10": 18, "10 to 20": 33, "20 to 30": 17, "30 to 40": 9, "40 to 50": 7, "50 to 60": 4, "60 to 70": 2, "70 to 80": 3, "80 to 90": 2, "over 90": 5}, "percent_of_heat_by_branch": {"1": 29, "2": 29, "3": 13, "4": 4, "5": 5, "6": 3, "7 to 24": 16}, "modes_that_carry_the_most_heat": [{"branch": 2, "at": "q = (1/9, 1/9, −1/9)", "equivalent_wavevectors": 4, "frequency_cm-1": 13, "speed_km_per_s": 2.0, "lifetime_ps": 65, "percent_of_heat": 2.5}, {"branch": 1, "at": "q = (1/9, 1/9, −1/9)", "equivalent_wavevectors": 4, "frequency_cm-1": 9, "speed_km_per_s": 1.8, "lifetime_ps": 84, "percent_of_heat": 2.5}, {"branch": 2, "at": "q = (1/9, 0, 0)", "equivalent_wavevectors": 2, "frequency_cm-1": 8, "speed_km_per_s": 1.5, "lifetime_ps": 190, "percent_of_heat": 2.5}, {"branch": 2, "at": "q = (0, 1/9, 0)", "equivalent_wavevectors": 2, "frequency_cm-1": 9, "speed_km_per_s": 2.1, "lifetime_ps": 110, "percent_of_heat": 2.3}, {"branch": 2, "at": "q = (0, 1/9, 1/9)", "equivalent_wavevectors": 4, "frequency_cm-1": 13, "speed_km_per_s": 1.9, "lifetime_ps": 60, "percent_of_heat": 2.2}, {"branch": 3, "at": "q = (0, 1/9, 0)", "equivalent_wavevectors": 2, "frequency_cm-1": 15, "speed_km_per_s": 3.5, "lifetime_ps": 38, "percent_of_heat": 2.2}, {"branch": 2, "at": "q = (1/9, 0, −1/9)", "equivalent_wavevectors": 2, "frequency_cm-1": 8, "speed_km_per_s": 1.7, "lifetime_ps": 120, "percent_of_heat": 2.1}, {"branch": 1, "at": "q = (1/9, 1/9, 0)", "equivalent_wavevectors": 4, "frequency_cm-1": 10, "speed_km_per_s": 1.7, "lifetime_ps": 77, "percent_of_heat": 2.1}], "heat_capacity_weighted_anharmonic_linewidth_percent_of_frequency": 5.1, "cubic_forces_at_classical_thermal_displacements_percent_of_harmonic": 23, "four_phonon_percent_of_heat_carrying_phonons_scattering": 27, "tunnelling_percent_of_conductivity": 9}, "ground_state": {"method": "r²SCAN+rVV10", "program": "dft", "energy_above_hull_meV_per_atom": 34, "magnetic_order": "none"}, "notes_on_the_results": {"notes": ["The direction of the lowest principal value lies along b.", "The conductivity would be 40% higher without four-phonon scattering, and 1% lower in the relaxation-time approximation.", "Our own correction for the longest sound waves, which phono3py's mesh samples poorly, gives 14% of the conductivity.", "Tunnelling isn't calculated again for the mean values without four-phonon scattering, with one isotope of each element and in grains, but is held at 0.08 W/(m K).", "By the fitted force constants, the lowest optical mode at Γ is 28 cm⁻¹, with 63% of its kinetic energy on Ag and 23% on Te; and the lowest mode of the waves that double the cell, at q = (1/2, 1/2, 1/2), is 25 cm⁻¹, with 45% of its kinetic energy on Ag, 36% on Te and 17% on In. Under 40 cm⁻¹ the fit can be off by tens of cm⁻¹, and can hide a weak instability.", "At 300 K its phonons are strongly damped. Heat then also shifts their frequencies, which is left out, and can change the value by a third or more.", "A separate calculation of its harmonic spectrum, by frozen waves, found no imaginary mode at its own wavevectors."]}, "run_times": {"this_property": ["Drawing of randomly displaced supercells: 1 s on 4 vCPUs (AMD EPYC).", "r²SCAN+rVV10 single point, 160 runs: from 8 s (24 atoms, 12 k-points) to 52 s (40 atoms, 9 k-points) on 16 vCPUs, summing to 39 min.", "r²SCAN+rVV10 single point, 22 runs (24 atoms, 9 k-points): 12 to 25 s each on 4 vCPUs (AMD EPYC), summing to 7.6 min.", "r²SCAN DFPT permittivity and Born charges with their ground state (8 atoms, 180 k-points, further k-points of its own for the field's response): 2.2 min on 16 vCPUs (AMD EPYC).", "phono3py and FourPhonon, phonon Boltzmann transport with three-phonon scattering and randomly sampled four-phonon processes, after a fit of force constants to given forces (8 atoms, 1,458 three-phonon q-points): 5.2 min on 16 vCPUs (AMD EPYC).", "Together these used 13 vCPU-hours."]}}